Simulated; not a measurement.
{"formula": "KB3O5", "space_group": "C2/c", "property": "band gap under pressure", "method": {"name": "r²SCAN, from cells of slightly less and more volume with the shape and atoms relaxed, at 0 K", "program": "dft", "known_error": "In our tests of r²SCAN on nine mostly stiff crystals without moments, the gap's dE/d ln V was on average 1.0 eV from the measured one and its dE/dP 7 meV per GPa, though a soft crystal's error per GPa can be many times that."}, "notes": ["The remaining notes are on the crystal's structure and ground state.", "The gap in r²SCAN is typically 20 to 30% too narrow, by our tests."], "values": {"gap_slope_with_pressure_meV_per_GPa": 191, "gap_slope_with_log_volume_eV": -9.19, "least_direct_gap_slope_with_log_volume_eV": -9.19, "hydrostatic_bulk_modulus_GPa": 48.1}, "structure": {"cell": {"a": 9.624, "b": 8.777, "c": 9.083, "beta": 104.3}, "sites": [["K", "8f", 0.0796, 0.1622, 0.4426], ["B", "8f", 0.0762, 0.4584, 0.9358], ["B", "8f", 0.1738, 0.2426, 0.8178], ["B", "8f", 0.2078, 0.4981, 0.2394], ["O", "8f", 0.0811, 0.4857, 0.1013], ["O", "8f", 0.0867, 0.2981, 0.9052], ["O", "8f", 0.166, 0.4473, 0.3737], ["O", "8f", 0.1761, 0.0886, 0.7955], ["O", "8f", 0.2478, 0.1594, 0.247]], "relaxed_in": "r²SCAN", "starting_structure": "a calculated one from the Materials Project"}, "ground_state": {"method": "r²SCAN", "program": "dft", "energy_above_hull_meV_per_atom": 5, "band_gap_eV": 6.55, "magnetic_order": "none"}, "notes_on_the_results": {"notes": ["With 2% less and more volume (steps of 0.02 in ln V), and the shape and atoms relaxed, the pressure changes by +1.07 and −0.86 GPa, which is a bulk modulus of 48.1 GPa. Each 1% of volume changes a by 0.49%, b by 0.17% and c by 0.18%, and the angles too.", "The r²SCAN gap changes by +184 meV when squeezed and by −184 meV when stretched, so dE/d ln V is −9.19 eV and dE/dP is 191.1 meV per GPa.", "The gap stays direct, so the least direct gap has nearly the same slope."]}, "run_times": {"this_property": ["r²SCAN relaxation in a fixed cell, 7 runs (36 atoms, 128 k-points): from 19 s (2 steps) to 33 s (6 steps) on 16 vCPUs (AMD EPYC), summing to 3.3 min.", "r²SCAN single point with band energies, 3 runs (36 atoms, 30 k-points): from 10 s (bands at 30 k-points) to 13 s (bands at 36 k-points) on 16 vCPUs (AMD EPYC), summing to 34 s.", "Together these used 62 vCPU-minutes."]}}